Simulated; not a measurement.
{"formula": "LaMgAu4Ga2", "space_group": "R-3m", "property": "relaxed structure and formation energy", "method": {"name": "r²SCAN", "program": "dft", "known_error": "On alloys and other crystals with few anions or none in our tests, it missed measured formation enthalpies by 0.05 eV per atom and volumes by 1.5% on average. Its competing phases and elements may have used any of our builds. Put on one zero, their energies agreed within 0.13 meV per atom in nine of ten, but about one magnetic run in fifty ended in another state."}, "notes": ["A learned potential took the relaxation's first steps, and DFT finished it. No distortion of lower symmetry was looked for, except any that an order of spins or orbitals brings, so the crystal may be unstable against one.", "The values with spin–orbit coupling rest on a further run, with no atom moved. All the others leave it out.", "The hull is built from a list of measured and predicted phases of these elements, in the same method. Most of those were relaxed by a learned potential and then loosely by DFT, which in a few left the potential's cell as it was.", "In our tests the cohesive energies of 22 transition metals missed by 0.4 eV per atom on average, and a compound carries its elements' errors in proportion.", "The states at the Fermi level are averaged over about 0.1 eV.", "A label such as Au1 counts that element's sites, in the structure's order.", "The formation energy is relative to double hcp La, hcp Mg, fcc Au and α-Ga.", "Our list of phases has no other structure of this formula, so none was compared."], "values": {"formation_energy_eV_per_atom": -0.571, "energy_above_hull_meV_per_atom": 83, "cohesive_energy_eV_per_atom": 3.7, "band_gap_eV": 0.0, "states_at_fermi_level_per_eV_per_atom": 0.36, "unenhanced_sommerfeld_coefficient_mJ_per_K2_per_mol_of_atoms": 0.86, "density_g_per_cm3": 11.43, "volume_Å3_per_atom": 19.8, "magnetic_order": "none", "formation_energy_with_spin_orbit_eV_per_atom": -0.579, "band_gap_with_spin_orbit_eV": 0.0, "states_at_fermi_level_with_spin_orbit_per_eV_per_atom": 0.37, "dimensions_of_bonding": 3, "is_polar": false, "nearest_neighbours_Å": {"Au–Ga": 2.7, "Mg–Au": 2.74, "La–Au": 3.14}, "neighbours": {"La": "8 Au (6 at 3.14 and 2 at 3.63 Å) and 6 Ga at 3.58 Å", "Mg": "8 Au at 2.74 Å [cube]", "Au1": "3 Mg at 2.74 Å, 4 Ga (3 at 2.86 and 1 at 2.89 Å), 6 Au (3 at 3.12 and 3 at 3.21 Å) and 1 La at 3.63 Å", "Au2": "3 Ga at 2.70 Å, 1 Mg at 2.74 Å, 3 La at 3.14 Å and 3 Au at 3.21 Å", "Ga": "7 Au (3 at 2.70, 3 at 2.86 and 1 at 2.89 Å), 3 Mg at 3.30 Å and 3 La at 3.58 Å"}, "lowest_mixture_of_other_formulas": [{"formula": "LaAu2Ga2", "space_group": "P4/nmm", "share_of_atoms": 0.625, "formation_energy_eV_per_atom": -0.76, "structure_is_from": "Alexandria"}, {"formula": "Mg2Au3", "space_group": "I4/mmm", "share_of_atoms": 0.208, "formation_energy_eV_per_atom": -0.533, "structure_is_from": "Alexandria"}, {"formula": "MgAu3", "space_group": "Cmcm", "share_of_atoms": 0.167, "formation_energy_eV_per_atom": -0.408, "structure_is_from": "the Materials Project"}], "energy_above_that_mixture_meV_per_atom": 83}, "structure": {"cell": {"a": 4.512, "c": 26.95}, "sites": [["La", "3a", 0, 0, 0], ["Mg", "3b", 0, 0, 0.5], ["Au", "6c", 0, 0, 0.1347], ["Au", "6c", 0, 0, 0.3983], ["Ga", "6c", 0, 0, 0.2421]], "relaxed_in": "r²SCAN", "before_relaxation": {"source": "a calculated one from the Alexandria database", "space_group": "R-3m", "cell": {"a": 4.581, "c": 26.854}, "sites": [["La", "3a", 0, 0, 0], ["Mg", "3b", 0, 0, 0.5], ["Au", "6c", 0, 0, 0.1354], ["Au", "6c", 0, 0, 0.3968], ["Ga", "6c", 0, 0, 0.2438]]}}, "notes_on_the_results": {"notes": ["No lower state came from starting with parallel spins."]}, "run_times": {"relaxation_and_ground_state": ["The learned potential PET-MAD, first guess at the structure, which DFT may not use (8 atoms): 17 s on 4 vCPUs (AMD EPYC).", "r²SCAN single point, 5 runs (8 atoms): from 9 s (50 k-points, spin-polarised) to 19 s (722 k-points) on 4 vCPUs (AMD EPYC), summing to 63 s.", "r²SCAN relaxation (8 atoms, 338 k-points, 6 steps): 10 s on 16 vCPUs (AMD EPYC).", "r²SCAN single point with band energies (8 atoms, 338 k-points, bands at 156 k-points): 9 s on 16 vCPUs (AMD EPYC).", "r²SCAN single point with density of states (8 atoms, 196 k-points, 1,568-point k-mesh for the density of states): 9 s on 16 vCPUs (AMD EPYC).", "r²SCAN+SOC single point with density of states (8 atoms, 196 k-points, 1,568-point k-mesh for the density of states): 26 s on 16 vCPUs (AMD EPYC).", "Together these used 20 vCPU-minutes."]}}